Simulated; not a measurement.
{"formula": "Y4Cu3Al", "space_group": "Pmm2", "property": "electric field gradients and quadrupole couplings", "method": {"name": "r²SCAN", "program": "dft", "known_error": "In our tests on 74 crystals, none a known magnet or with a U, 83 quadrupole couplings lay typically 10% from the measured ones, but small ones can be far off, and in four salts with nearly degenerate d orbitals Fe's Mössbauer splittings were mostly 1.6 to 3 times too large."}, "notes": ["The gradients are for atoms at rest. Vzz is the tensor's principal value of largest size. A coupling is the size of eQVzz/h, for the isotope's tabulated quadrupole moment Q (Stone, IAEA, INDC(NDS)-0833, 2021). A site's number counts its element's sites in the structure's order.", "The gradients are those of the magnetic state, whose order, uneven filling of the orbitals or slight distortion can give a site a gradient or an asymmetry that the structure's symmetry forbids. Where it makes a site's atoms differ, the largest is given. An NQR line leaves out the hyperfine field of that order, which would split it."], "caution": "Some of these results are doubtful; see the notes after them.", "values": {"sites": {"Y1": {"Vzz_1e21_V_per_m2": -3.43, "asymmetry": 0.84}, "Y2": {"Vzz_1e21_V_per_m2": -1.19, "asymmetry": 0.55}, "Y3": {"Vzz_1e21_V_per_m2": 3.22, "asymmetry": 0.3}, "Y4": {"Vzz_1e21_V_per_m2": 1.23, "asymmetry": 0.06}, "Cu1": {"Vzz_1e21_V_per_m2": -5.26, "asymmetry": 0.44, "Vzz_axis": "along b", "isotope": "63Cu", "quadrupole_coupling_size_MHz": 28.0, "highest_NQR_line_MHz": 14.4}, "Cu2": {"Vzz_1e21_V_per_m2": -5.63, "asymmetry": 0.03, "Vzz_axis": "along b", "isotope": "63Cu", "quadrupole_coupling_size_MHz": 30.0, "highest_NQR_line_MHz": 15.0}, "Cu3": {"Vzz_1e21_V_per_m2": 5.16, "asymmetry": 0.58, "Vzz_axis": "along a", "isotope": "63Cu", "quadrupole_coupling_size_MHz": 27.4, "highest_NQR_line_MHz": 14.5}, "Al": {"Vzz_1e21_V_per_m2": 2.45, "asymmetry": 0.06, "isotope": "27Al", "quadrupole_coupling_size_MHz": 8.69, "highest_NQR_line_MHz": 2.61}}}, "structure": {"cell": {"a": 3.803, "b": 4.422, "c": 10.692}, "sites": [["Y", "1a", 0, 0, 0], ["Y", "1b", 0, 0.5, 0.3092], ["Y", "1c", 0.5, 0, 0.5137], ["Y", "1d", 0.5, 0.5, 0.7847], ["Cu", "1a", 0, 0, 0.7155], ["Cu", "1b", 0, 0.5, 0.5851], ["Cu", "1c", 0.5, 0, 0.2198], ["Al", "1d", 0.5, 0.5, 0.0855]], "relaxed_in": "r²SCAN", "starting_structure": "a calculated one from the Alexandria database"}, "ground_state": {"method": "r²SCAN", "program": "dft", "energy_above_hull_meV_per_atom": 42, "magnetic_order": "ferrimagnetic", "kind_of_order_is_decided_in_this_method": false}, "notes_on_the_results": {"notes": ["By Löwdin's projections, Cu1's d orbitals hold 9.70 electrons, and dxy + dx²−y² − (dxz + dyz)/2 − dz² is 0.00, with z along the axis of Vzz; Cu2's d orbitals hold 9.69 electrons, and dxy + dx²−y² − (dxz + dyz)/2 − dz² is 0.00, with z along the axis of Vzz; Cu3's d orbitals hold 9.69 electrons, and dxy + dx²−y² − (dxz + dyz)/2 − dz² is −0.03, with z along the axis of Vzz. These counts move charge from anions to cations, so they compare only between sites with like neighbours, and to about 0.03 electron. A positive imbalance makes Vzz more positive, but uneven p orbitals, which aren't counted, often outweigh it.", "At Y1, Y2, Y3, Y4 and Al, a coarser mesh of k-points may change the gradient by up to a quarter, or by 0.04 × 10²¹ V/m² where it is small.", "Where the asymmetry is near 1, Vzz's sign and axis say little.", "The remaining notes are on the crystal's structure and ground state.", "The magnetic order is undecided, since the lowest states are too close to rank with confidence. Each spin is spread over several atoms or lies between them. The spin density's absolute value adds up to 1.38 μB per formula unit, and the moments within atomic spheres, without their signs, to 0.38. The state that counts as parallel spins has a net moment of 1.01 μB per formula unit, though part of that state's own spin density is opposed, so that its absolute value adds up to 1.33. DFT often gives a metal weak moments that the real one lacks, so this one's may not be real."]}, "run_times": {"this_property": ["r²SCAN single point with electric field gradients (16 atoms, 540 k-points, spin-polarised): 21 min on 16 vCPUs (Intel Xeon).", "r²SCAN single point with electric field gradients (16 atoms, 264 k-points, spin-polarised): 7.2 min on 4 vCPUs (Intel Xeon).", "r²SCAN single point (16 atoms, 264 k-points, spin-polarised): 9.2 min on 4 vCPUs (Intel Xeon).", "Together these used 6.6 vCPU-hours."]}}